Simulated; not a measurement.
{"formula": "Li2Pt(IO3)6", "space_group": "P3", "property": "point defect", "of": {"defect": "Mg on Li's site", "site": ["Li", "1a", 0, 0, 0]}, "method": {"name": "DD-RSH-CAM supercell at one k-point, with the atoms held where r²SCAN left them after a search in PBEsol, and corrected for its size", "program": "VASP 6.6.1, with our DFT code for the band gap and the permittivities, and pydefect 0.10.1 for the correction", "known_error": "Seventeen donors' levels were 0.19 eV from measured ones on average, but the six deeper than 0.1 eV were 0.4 off and the worst 1.7."}, "notes": ["Charges from +1 to −1 were calculated, in a supercell of 81 atoms whose images lie 10.7 Å apart. There, at one mean-value k-point, away from Γ, VASP relaxed twelve defect structures with PBEsol, and then, with r²SCAN, the best at each charge that the defect held. A relaxation stops, often at its first step in the second functional, once it is predicted to gain under 4 meV more in the first or 8 meV in the second, and that gain is counted. One that runs out of steps may have up to 50 meV left. The size correction (after Kumagai and Oba) uses a static permittivity of 7.0 to 9.1 by axis. Of two sites it is on the one that is lowest at a charge of +1, by 0.11 eV in PBEsol. Its other charges were started only there, and on another site its levels may differ.", "Only the nearest neighbours are listed, so longer bonds may be left out.", "The remaining notes are on the crystal's structure and ground state.", "In our tests on compounds of Rh, Ir, Pd, Pt or Au with oxygen or a halogen, the gap in r²SCAN was typically 30 to 50% narrower than HSE06's, which may itself be too wide."], "caution": "Some of these results are doubtful; see the notes after them.", "structure": {"cell": {"a": 9.285, "c": 5.289}, "sites": [["Li", "1a", 0, 0, 0], ["Li", "1b", "1/3", "2/3", 0.4549], ["Pt", "1c", "2/3", "1/3", 0.553], ["I", "3d", 0.0072, 0.3612, 0.9132], ["I", "3d", 0.3048, 0.3024, 0.4236], ["O", "3d", 0.057, 0.2149, 0.7768], ["O", "3d", 0.1135, 0.5337, 0.6994], ["O", "3d", 0.1717, 0.7229, 0.2343], ["O", "3d", 0.2189, 0.1233, 0.2195], ["O", "3d", 0.463, 0.2088, 0.7655], ["O", "3d", 0.5294, 0.3875, 0.3231]], "relaxed_in": "r²SCAN", "starting_structure": "a guess, made by putting other elements into another crystal's structure, and relaxing or resizing it with learned potentials"}, "values": {"host_band_gap_eV": 4.91, "stable_charges": [1, 0, -1], "transition_levels": [{"charges": "+1/0", "above_valence_band_eV": 2.86, "below_conduction_band_eV": 2.05}, {"charges": "0/-1", "above_valence_band_eV": 3.52, "below_conduction_band_eV": 1.39}]}, "ground_state": {"method": "r²SCAN", "program": "our DFT code", "energy_above_hull_meV_per_atom": 0, "magnetic_order": "none"}, "notes_on_the_results": {"notes": ["VASP then ran DD-RSH-CAM on four of the defect's structures and on the perfect cell, with the atoms held. Those are the states that were stable in r²SCAN or might become so, and the hybrid hasn't tested any other charge. The valence-band top is the perfect cell's highest level, moved by r²SCAN's step from its k-point to the true top, and the gap of 4.9 eV is DD-RSH-CAM's by our DFT code. These values leave out spin–orbit coupling, which narrows the ground state's gap by 0.04 eV. DD-RSH-CAM's share of exact exchange falls from 100% at short range to 24% at long range, which is the inverse of the crystal's electronic permittivity, and is half way between at 0.4 Å. Where a band edge is made of d levels whose shell isn't full, DD-RSH-CAM's gap can be far too wide: by 1 to 3 eV in the monoxides from MnO to NiO (Liu et al., 2020, J. Phys.: Condens. Matter 32, 015502). In our tests it is 0.7 eV too wide in TiO₂, whose shell is empty, and in LiCoO₂, whose cobalt has no moment, it is 6.5 eV where HSE06 gives 4.2.", "As the Fermi level rises through the gap, the defect's charge goes from +1 to 0, then −1. (+1/0) lies 2.86 eV above the valence-band top and 2.05 eV below the conduction-band bottom. (0/−1) lies 3.52 eV above the valence-band top and 1.39 eV below the conduction-band bottom.", "Counting from the valence-band top, the study from r²SCAN's energies, in HSE06's gap of 3.5 eV, has (+1/0) at 2.31 eV; (0/−1) unsettled at 2.86 eV. That puts (+1/0) 1.23 eV below HSE06's conduction-band bottom. That study's energy at a charge of 0 isn't plain r²SCAN's, whose self-interaction tends to spread a carrier. The trapped electron's energy is taken from its orbital, as calculated in the same structure without that carrier.", "At a charge of +1, it has 6 O at 2.07 Å, where Li had 6 O at 2.11 to 2.14 Å. At a charge of 0, with one unpaired electron and 70% of the atoms' spin on one Pt, it has 6 O at 2.05 to 2.10 Å, where Li had 6 O at 2.11 to 2.14 Å. At a charge of −1, it has 6 O at 2.04 to 2.08 Å, where Li had 6 O at 2.11 to 2.14 Å, and one O atom has moved 1.4 Å off its site.", "At a charge of −1, DD-RSH-CAM leaves a force of 1.3 eV/Å, net of any in the perfect cell, on an atom, so that state might gain up to some tenths of an eV by relaxing. With self-interaction taken out, the study in r²SCAN traps an electron 1.23 eV from the conduction-band bottom, at a charge of 0. Methods can differ by half an eV or more on such a carrier, even on one structure.", "At a charge of −1 the extra electrons spread widely from each of the search's usual starting structures that settled in PBEsol, whose conduction band lies too low. So four distorted starting structures were relaxed again at a k-point where that band lies 0.10 eV higher. The lowest structure that kept those electrons localised was relaxed in r²SCAN at the usual k-point, and kept them there too.", "In the study in r²SCAN, the last electron at a charge of −1 is bound hardly more deeply, if at all, than one that traps itself in the perfect crystal, which gains 0.83 eV with its self-interaction avoided. So it may belong or pass to the host, and that charge may not be stable."]}, "run_times": {"this_property": ["Our DFT code, r²SCAN DFPT permittivity and Born charges with their ground state (27 atoms, 36 k-points, further k-points of its own for the field's response): 33 s on 16 vCPUs (Intel Xeon).", "Our DFT code, RPA@r²SCAN dielectric matrix at one q-point with its ground state (27 atoms, 2 k-points, 1,647 empty bands, 150 eV screening cutoff): 99 s on 16 vCPUs (Intel Xeon).", "Our DFT code, DD-RSH-CAM single point (27 atoms, 36 k-points): 6.6 min on 16 vCPUs (Intel Xeon).", "Our DFT code, DD-RSH-CAM's screened stand-in single point with band energies, 2 runs (27 atoms, 36 k-points): 7.3 min (bands at 1 k-point) and 8.0 min (bands at 4 k-points) on 16 vCPUs (Intel Xeon).", "Our DFT code, r²SCAN single point (27 atoms, 36 k-points): 47 s on 4 vCPUs (Intel Xeon).", "Our DFT code, HSE06 single point with band energies (27 atoms, 36 k-points, bands at 4 k-points): 3.2 min on 16 vCPUs (AMD EPYC).", "Our DFT code, r²SCAN single point with band energies (27 atoms, 48 k-points, bands at 4 k-points): 47 s on 4 vCPUs (Intel Xeon).", "Our DFT code, r²SCAN DFPT Γ-point phonons, permittivity and Born charges with their ground state (27 atoms, 36 k-points, further k-points of its own for the field's response): 3.4 min on 16 vCPUs (Intel Xeon).", "pydefect, finite-size charge corrections, 21 runs: 2 s each on 4 vCPUs, summing to 42 s.", "Its runs, timed or not, include those on the perfect crystal, and the semilocal search for the defect's structures."]}}